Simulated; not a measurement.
{"formula": "LaSbO", "space_group": "I4/mmm", "property": "Mössbauer parameters", "of": {"nucleus": "121Sb"}, "method": {"name": "r²SCAN", "program": "dft", "known_error": "In our tests its isomer shifts missed 16 measured ones by 0.5 mm/s on average, and its quadrupole couplings missed 83 measured ones of various elements, three of them Sb's, by 10% in the median."}, "notes": ["The parameters are for atoms at rest. Velocities are for the γ ray of 37.13 keV. The coupling is eQVzz, for the ground level's tabulated quadrupole moment Q of −543 mb (Stone, IAEA, INDC(NDS)-0833, 2021).", "The isomer shift is against InSb, from the density at the nucleus by a straight line that is fitted to the measured shifts of 16 sites. In our tests that line put InSb itself at +0.47 mm/s, and not at zero. How well it ranks similar crystals hasn't been tested.", "Spin–orbit coupling is left out, which can move the gradients at and beside Sb. In our tests it moved some heavy elements' by next to nothing, and Bi's in Bi₂Se₃ by over half."], "structure": {"cell": {"a": 4.296, "c": 15.707}, "sites": [["La", "4e", 0, 0, 0.1776], ["Sb", "4c", 0, 0.5, 0], ["O", "4d", 0, 0.5, 0.25]], "relaxed_in": "r²SCAN", "starting_structure": "a calculated one from the Open Quantum Materials Database"}, "values": {"sites": {"Sb": {"isomer_shift_mm_per_s": -1.3, "quadrupole_coupling_mm_per_s": 18.43, "Vzz_1e21_V_per_m2": -42.0, "asymmetry": 0.17, "Vzz_axis": "along c"}}}, "ground_state": {"method": "r²SCAN", "program": "dft", "energy_above_hull_meV_per_atom": 17, "magnetic_order": "none"}, "notes_on_the_results": {"notes": ["By Löwdin's projections, Sb's valence shell holds 1.69 s and 3.50 p electrons, of which the p orbital along the axis of Vzz holds 1.48 electrons, and the two across it 1.01 each on average. These counts move charge from anions to cations, so they compare only between sites with like neighbours, and to about 0.03 electron. In our tests such counts followed large changes of a gradient, but not always those of about 10%. In a few test crystals an s electron was worth about −19 mm/s of shift, and a p electron +1.", "The remaining notes are on the crystal's structure and ground state.", "Another structure of this formula, one from Alexandria in space group C2/m, lies 8 meV per atom below the crystal."]}, "run_times": {"this_property": ["r²SCAN single point with electric field gradients (6 atoms, 3,087 k-points): 18 s on 16 vCPUs (Intel Xeon).", "r²SCAN single point with electric field gradients (6 atoms, 1,600 k-points): 23 s on 4 vCPUs (Intel Xeon).", "r²SCAN single point (6 atoms, 576 k-points): 19 s on 4 vCPUs (Intel Xeon).", "Together these used 7.6 vCPU-minutes."]}}